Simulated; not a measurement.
{"material": "Al3Y", "space_group": "P6_3/mmc (194)", "method": "Plane-wave PAW DFT in our DFT code, on a perfect, fully ordered crystal, which may really be disordered, or stable only at another pressure or temperature. The main method, r²SCAN, relaxed it at 0 K within its space group, and searched its primitive cell for a lower electronic or magnetic state. Its Fermi surface is in r²SCAN, PBEsol, LAK (the meta-GGA of Lebeda, Aschebrock and Kümmel), HSE06 and r²SCAN with spin–orbit coupling, all from that structure and any moments, with no further search. Spin–orbit coupling is left out unless it's named. The interpolated bands were cut into sheets at a row of energies, for a thermal mean at 295 K, and Chambers's formula was summed over the electrons' semiclassical orbits on them, without magnetic breakdown. Except in any section on phonons, the scattering isn't calculated. Every state is assumed to have either the same mean free path λ or the same relaxation time, whose size then cancels from the weak-field Hall coefficient. In r²SCAN with spin–orbit coupling the sheets are the program's coarser ones, since the run with the usual ones failed. The Hall tensors for assumed scattering in r²SCAN with spin–orbit coupling, at 295 K, and any bands' parts of them, come instead from further runs, in which our own code summed the weak-field limit of Chambers's formula over the sheets' triangles, with no orbits. Those sheets were cut at the usual accuracy, though in r²SCAN with spin–orbit coupling without the program's optional refinement.", "definitions": "The Hall tensor R is that of E = (R B) × J, and is negative for electrons. Its mean is a third of its trace. The Hall density is 1/|eR|, from that mean, and counts the carriers only for a single round pocket. ρλ is the resistivity times an equal path, and its mean is that of the mean conductivity. The Hall mobility is the size of the mean R over the mean resistivity, so in an anisotropic metal it mixes directions. It's left out where the anisotropy is extreme, or puts it above the mobility for every choice of axes. The ballistic conductance is per area of the named plane. x lies along a, y in the plane of a and b, and z at right angles to both.", "tests": "Our tests, as shares of a Hall tensor's largest component (or of 0.5e-10 m³/C, if that is more), for assumed scattering: in the main method, finer meshes and sheets moved about 4,000 metals' tensors at 0 K by a median 0.3%, about one in 100 by over 10%, and the worst by 56%. Our own sum over the triangles stands in for the orbits where the usual sheets failed, where ρλ differs over tenfold between directions, or where the tensors at 0 and 295 K lie very far apart. In PBEsol, VASP with BoltzTraP2 repeated 131 cells of up to 8 atoms within a median 2.5% for equal paths and 5% for equal times, though a tenth were over about 20% off, and the worst 73%. The finer settings moved the mean transverse magnetoresistance at 100 T nm by a median 0.3% of itself and up to 20%, where it's over 0.001%. HSE06's k-mesh is twice as coarse as the others', and neither it nor the phonons' meshes were tested.", "lab_check": "Our Hall coefficients missed their lab check, which was fixed beforehand for equal paths. In 15 nonmagnetic compounds at room temperature, two of them silicides and none an aluminide, the main method's differed from the measured ones by a median 59%, with one sign wrong, and 5 of 14 elements' signs were wrong too. For equal times the compounds' differed by 57%, with no sign wrong. With the phonons' own scattering they differed by 39%, with no sign wrong, in the 14 that gave a value. Most of the measurements are of films or were read off figures, and three doubtful ones were left out. Other studies of three of our worst misses, which we looked for only afterwards, differ from those used by up to tenfold and lie nearer to ours, so these figures may overstate our errors up to twofold.", "series": ["The Al–Y system: Hall coefficients"], "doubts": ["Some of these results are doubtful; see the notes after them."], "with_the_phonons'_scattering": "Its phonons weren't calculated, so its stability is unchecked too.", "Hall_coefficient_at_295_K_for_assumed_scattering_1e-10_m3_C": {"r²SCAN": {"equal_mean_free_paths": {"field along a": 2.54, "field along c": 0.021, "mean": 1.7}, "equal_relaxation_times": {"field along a": 4.2, "field along c": 2.19, "mean": 3.53}}, "PBEsol": {"equal_mean_free_paths": {"field along a": 2.6, "field along c": -0.654, "mean": 1.51}, "equal_relaxation_times": {"field along a": 4.32, "field along c": 1.28, "mean": 3.31}}, "LAK": {"equal_mean_free_paths": {"field along a": 2.59, "field along c": 0.533, "mean": 1.9}, "equal_relaxation_times": {"field along a": 4.15, "field along c": 2.66, "mean": 3.65}}, "HSE06": {"equal_mean_free_paths": {"field along a": 2.49, "field along c": -0.826, "mean": 1.39}, "equal_relaxation_times": {"field along a": 4.15, "field along c": 2.1, "mean": 3.47}}, "r²SCAN with spin–orbit coupling": {"equal_mean_free_paths": {"field along a": 2.52, "field along c": 0.12, "mean": 1.72}, "equal_relaxation_times": {"field along a": 4.14, "field along c": 2.24, "mean": 3.51}}}, "its_mean_for_equal_paths": {"sign": "All 5 methods with a value have it positive, though they share that assumption.", "range_across_methods_1e-10_m3_C": 0.51, "as_percent_of_their_mean_size": 31.0}, "from_that_mean": {"r²SCAN": {"sign": "as of holes", "Hall_density_1e22_per_cm3": 3.67, "Hall_density_per_atom": 0.721, "Hall_mobility_for_each_nm_of_path_cm2_V_s": 0.945}, "PBEsol": {"sign": "as of holes", "Hall_density_1e22_per_cm3": 4.12, "Hall_density_per_atom": 0.809, "Hall_mobility_for_each_nm_of_path_cm2_V_s": 0.841}, "LAK": {"sign": "as of holes", "Hall_density_1e22_per_cm3": 3.28, "Hall_density_per_atom": 0.643, "Hall_mobility_for_each_nm_of_path_cm2_V_s": 1.07}, "HSE06": {"sign": "as of holes", "Hall_density_1e22_per_cm3": 4.5, "Hall_density_per_atom": 0.884, "Hall_mobility_for_each_nm_of_path_cm2_V_s": 0.777}, "r²SCAN with spin–orbit coupling": {"sign": "as of holes", "Hall_density_1e22_per_cm3": 3.62, "Hall_density_per_atom": 0.711, "Hall_mobility_for_each_nm_of_path_cm2_V_s": 0.957}}, "by_band_in_r²SCAN_for_equal_paths": {"about": "The bands near the Fermi level, upwards in energy, but for those with next to no part. Two that a screw axis sticks together on a face of the zone count as one.", "bands": [{"percent_of_the_conductivity": 56.9, "part_of_the_mean_Hall_coefficient_1e-10_m3_C": 3.15}, {"percent_of_the_conductivity": 43.1, "part_of_the_mean_Hall_coefficient_1e-10_m3_C": -1.45}]}, "magnetoresistance": {"about": "The rise of the resistivity in a field, in % and to no finer than 0.001, for equal paths. It depends only on the field times the path. A mean is over fields and currents along x, y and z. These values have no lab check.", "transverse_mean": {"r²SCAN": {"100 T nm": 2.5, "1000 T nm": 58.0}, "PBEsol": {"100 T nm": 2.6, "1000 T nm": 59.0}, "LAK": {"100 T nm": 2.6, "1000 T nm": 58.0}, "HSE06": {"100 T nm": 2.6, "1000 T nm": 59.0}, "r²SCAN with spin–orbit coupling": {"100 T nm": 2.5, "1000 T nm": 58.0}}, "longitudinal_mean": {"r²SCAN": {"100 T nm": 1.3, "1000 T nm": 31.0}, "PBEsol": {"100 T nm": 1.4, "1000 T nm": 31.0}, "LAK": {"100 T nm": 1.4, "1000 T nm": 31.0}, "HSE06": {"100 T nm": 1.4, "1000 T nm": 31.0}, "r²SCAN with spin–orbit coupling": {"100 T nm": 1.3, "1000 T nm": 31.0}}, "in_r²SCAN_at_100_T_nm": {"field along x": {"current along x": 1.9, "current along y": 4.1, "current along z": 1.0}, "field along y": {"current along x": 4.1, "current along y": 1.9, "current along z": 1.0}, "field along z": {"current along x": 2.5, "current along y": 2.5, "current along z": 0.23}}}, "Fermi_surface": {"r²SCAN": {"rho_lambda_1e-16_ohm_m2": {"along a": 26.4, "along c": 11.0, "mean": 18.0}, "mean_speed_1e5_m_s": 7.12, "ballistic_conductance_1e15_S_m2": {"(0001)": 0.565, "(10-10)": 0.309, "(11-20)": 0.318, "(10-11)": 0.485}}, "PBEsol": {"rho_lambda_1e-16_ohm_m2": {"along a": 26.6, "along c": 11.0, "mean": 18.0}, "mean_speed_1e5_m_s": 6.57, "ballistic_conductance_1e15_S_m2": {"(0001)": 0.566, "(10-10)": 0.308, "(11-20)": 0.316, "(10-11)": 0.485}}, "LAK": {"rho_lambda_1e-16_ohm_m2": {"along a": 25.6, "along c": 11.0, "mean": 17.8}, "mean_speed_1e5_m_s": 7.29, "ballistic_conductance_1e15_S_m2": {"(0001)": 0.565, "(10-10)": 0.316, "(11-20)": 0.325, "(10-11)": 0.487}}, "HSE06": {"rho_lambda_1e-16_ohm_m2": {"along a": 26.3, "along c": 10.8, "mean": 17.8}, "mean_speed_1e5_m_s": 7.85, "ballistic_conductance_1e15_S_m2": {"(0001)": 0.572, "(10-10)": 0.311, "(11-20)": 0.319, "(10-11)": 0.49}}, "r²SCAN with spin–orbit coupling": {"rho_lambda_1e-16_ohm_m2": {"along a": 26.5, "along c": 11.0, "mean": 18.0}, "mean_speed_1e5_m_s": 7.09, "ballistic_conductance_1e15_S_m2": {"(0001)": 0.565, "(10-10)": 0.308, "(11-20)": 0.317, "(10-11)": 0.485}}}, "at_0_K": {"Hall_coefficient_1e-10_m3_C": {"r²SCAN": {"equal_mean_free_paths": {"field along a": 2.45, "field along c": 0.127, "mean": 1.68}, "equal_relaxation_times": {"field along a": 4.18, "field along c": 2.03, "mean": 3.46}}}, "largest_change_of_a_component_with_finer_meshes_and_sheets_in_r²SCAN": {"equal_mean_free_paths": {"1e-10_m3_C": 0.003, "percent_of_the_largest_component": 0.1}, "equal_relaxation_times": {"1e-10_m3_C": 0.031, "percent_of_the_largest_component": 0.7}}}, "second_code": {"method": "VASP 6.6.1's PBEsol bands on the same structure, interpolated by BoltzTraP2 and summed at 295 K by our own code. That interpolation converges slowly where bands cross, so its values on a coarser mesh are given too.", "Hall_coefficient_1e-10_m3_C_from_2268_distinct_k_points": {"equal_mean_free_paths": {"field along a": 2.5, "field along c": -0.248, "mean": 1.58}, "equal_relaxation_times": {"field along a": 4.39, "field along c": 1.75, "mean": 3.51}}, "Hall_coefficient_1e-10_m3_C_from_1040_distinct_k_points": {"equal_mean_free_paths": {"field along a": 2.58, "field along c": -1.95, "mean": 1.07}, "equal_relaxation_times": {"field along a": 4.05, "field along c": 0.538, "mean": 2.88}}, "largest_difference_from_dft's_PBEsol_as_percent_of_its_largest_component": {"equal_mean_free_paths": 16.0, "equal_relaxation_times": 11.0}}, "copper_calculated_likewise": {"Hall_coefficient_at_295_K_1e-10_m3_C": {"with_the_phonons'_scattering": {"r²SCAN": -0.399, "PBEsol": -0.389, "RPBE": -0.477}, "equal_mean_free_paths": {"r²SCAN": -0.357, "PBEsol": -0.358, "LAK": -0.35, "HSE06": -0.375}, "equal_relaxation_times": {"r²SCAN": -0.452, "PBEsol": -0.453, "LAK": -0.444, "HSE06": -0.472}}, "transverse_magnetoresistance_at_100_T_nm_percent": {"r²SCAN": 0.027, "PBEsol": 0.027, "LAK": 0.027, "HSE06": 0.028}}, "structure_in_r²SCAN": {"conventional_cell": {"lengths_A": [6.2972, 6.2972, 4.5712], "angles_deg": [90.0, 90.0, 120.0]}, "primitive_vectors_A": [[6.2972, 0.0, 0.0], [-3.1486, 5.4535, 0.0], [0.0, 0.0, 4.5712]], "fractional_sites": [["Y", 0.3333, 0.6667, 0.25], ["Y", 0.6667, 0.3333, 0.75], ["Al", 0.1449, 0.2898, 0.75], ["Al", 0.7102, 0.8551, 0.75], ["Al", 0.1449, 0.8551, 0.75], ["Al", 0.8551, 0.7102, 0.25], ["Al", 0.2898, 0.1449, 0.25], ["Al", 0.8551, 0.1449, 0.25]]}, "notes_on_the_results": {"doubts": ["In r²SCAN its ρλ differs 2.4-fold between directions, so a polycrystal's Hall coefficient can lie far from this mean."]}, "run_times": ["r²SCAN relaxation of the crystal, with a search for lower electronic states, in our DFT code (8 atoms): 48 s on 16 vCPUs (AMD EPYC).", "r²SCAN Fermi sheets at 295 K, with their orbits in a magnetic field, in our DFT code (8 atoms): 95 s on 16 vCPUs (AMD EPYC).", "r²SCAN Fermi sheets at 0 K, with their orbits in a magnetic field, in our DFT code, 2 runs (8 atoms): 27 to 31 s each on 16 vCPUs (AMD EPYC 9R45, Intel Xeon).", "PBEsol Fermi sheets at 295 K, with their orbits in a magnetic field, in our DFT code (8 atoms): 88 s on 16 vCPUs (AMD EPYC 9R45).", "LAK Fermi sheets at 295 K, with their orbits in a magnetic field, in our DFT code (8 atoms): 98 s on 16 vCPUs (AMD EPYC).", "HSE06 Fermi sheets at 295 K, with their orbits in a magnetic field, in our DFT code (8 atoms): 156 s on 16 vCPUs (Intel Xeon).", "r²SCAN with spin–orbit coupling Fermi sheets at 295 K, with their orbits in a magnetic field, in our DFT code, in which at least one calculation stopped for want of memory: 144 s on 16 vCPUs (Intel Xeon).", "r²SCAN with spin–orbit coupling Fermi sheets at 295 K, with their orbits in a magnetic field, in our DFT code (8 atoms): 25 s on 16 vCPUs (AMD EPYC).", "r²SCAN with spin–orbit coupling Fermi sheets at 295 K, for the sum over their triangles, in our DFT code (8 atoms): 104 s on 16 vCPUs (Intel Xeon)."]}